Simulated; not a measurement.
{"property": "migration barrier of a dopant or an impurity", "host": "HfZrO4", "host_structure": "ordered ferroelectric", "guest": "Sb", "defect": "interstitial Sb", "charge": 5, "unpaired_electrons": 0, "choice_of_charge": "A rough first look in r²SCAN tried the charges +5, +3, +1 and −1. This one was taken as the lowest of those over part of the gap. It needn't be the stable one at a given Fermi level.", "definition": "The highest point of the lowest path that was found on which the guest can travel without end in at least one direction, counted from the defect's lowest form (a form is a relaxed local minimum), at a fixed charge and spin. As for diffusion in equilibrium, the path needn't pass through that form, though a guest that starts there has to get out of it first. The guest may take a host atom's site while that atom stays beside it (within 3.3 Å for the lowest form, unless the path has a lower one, and about 4.7 Å on the way, or 0.3 Å more in the larger cell). It leaves out the energy to form the defect, and any trapping at others.", "method": "Plane-wave PAW DFT in our DFT code, on the host's r²SCAN lattice, with the supercell fixed and all atoms free. Forms were relaxed from many starts and joined by climbing-image elastic bands, in r²SCAN at 420 eV, in 96 sites with one mean-value k-point. The search then went on from its low forms and hops in 240 sites with the Γ point. In all it took 247 relaxations and 214 bands in r²SCAN. r²SCAN's barrier is from single points on the deciding structures, at 520 eV with one mean-value k-point. HSE06's adds to each of those the change from r²SCAN to HSE06 in the 96-site cell, where both relaxed the forms and the bands. HSE06 had no search of its own. The barrier has no spin polarisation. Single points at 420 eV, with the searches' k-points, then tested the lowest form and the highest saddle against r²SCAN's triplet and, if that lay under 2.5 eV above, against a start with opposite spins. Warnings about magnetism can come from those. A charged cell has a uniform background, and no correction, which would nearly cancel in a barrier. There is no zero-point, thermal, spin–orbit or added dispersion term.", "known_errors": "Against measured barriers of interstitials, r²SCAN missed 13 in covalent semiconductors, mostly silicon, by 0.11 eV on average (at worst 0.75 too low); 5 of H, Li and He in TiO₂, SnO₂ and In₂O₃ by 0.42 eV on average (at worst 1.15 too low); and 10 loosely measured ones, most in nitrides, by 0.43 eV on average (at worst 1.15 too low). HSE06 did about as well. None was of a halogen or in HfO₂, ZrO₂ or Al₂O₃, and a measured barrier can include trapping or be along a harder direction. The search can miss a lower form or path. A second one, with other random starts and twice the effort, moved 3 of 97 barriers by over 0.1 eV. VASP, on the same structures, came within 0.02 eV of 18 r²SCAN barriers of closed-shell defects in hosts with a gap, on average, and 0.11 at worst.", "doubts": ["Some of these results are doubtful; see the notes after them."], "migration_barrier_eV": {"r2SCAN": 2.74, "HSE06": 2.84}, "r2SCAN_barrier_is_for_travel": "within the (0 1 0) plane, to within about 0.05 eV", "directions": {"about": "These are r²SCAN's as relaxed, and those by extent count from form A. Directions and planes are in the conventional cell, and stand for their equivalents, which together may span more dimensions than one path does. All but the lowest had a lighter search, and so are upper bounds.", "r2SCAN_barriers_by_extent_of_travel_eV": {"along [1 0 0]": 2.74, "within the (0 1 0) plane": 2.76, "in all three dimensions": 3.75}}, "path": {"about": "Structures and energies here are r²SCAN's as relaxed, before the final single points, and energies count from form A. A letter stands for all of a form's copies by symmetry, and a hop may be taken either way. Up to five of the lowest forms are listed, with those on the path. Other atoms than those named may lie well off their sites.", "forms": {"A": {"r2SCAN_energy_eV": 0.0, "is": "Sb between the sites. Nearest to the guest are 6 O at 1.93 to 1.98 Å."}, "B": {"r2SCAN_energy_eV": 0.07, "is": "Sb 0.7 Å from a site of Hf, with a displaced Hf atom 2.9 Å from it. Nearest to the guest are 6 O at 1.92 to 2.04 Å."}, "C": {"r2SCAN_energy_eV": 0.18, "is": "Sb between the sites. Nearest to the guest are 6 O at 1.92 to 1.98 Å."}, "D": {"r2SCAN_energy_eV": 0.39, "is": "Sb 0.6 Å from a site of Zr, with a displaced Zr atom 2.9 Å from it. Nearest to the guest are 6 O at 1.92 to 2.04 Å."}, "E": {"r2SCAN_energy_eV": 0.5, "is": "Sb 0.5 Å from a site of Hf, with a displaced Hf atom 2.9 Å from it. Nearest to the guest are 6 O at 1.92 to 2.07 Å."}, "F": {"r2SCAN_energy_eV": 0.68, "is": "Sb 0.5 Å from a site of Zr, with a displaced Zr atom 2.9 Å from it. Nearest to the guest are 6 O at 1.92 to 2.09 Å."}, "G": {"r2SCAN_energy_eV": 0.89, "is": "Sb between the sites. Nearest to the guest are 6 O at 1.91 to 2.04 Å."}, "H": {"r2SCAN_energy_eV": 0.99, "is": "Sb between the sites. Nearest to the guest are 6 O at 1.91 to 2.03 Å."}, "I": {"r2SCAN_energy_eV": 2.09, "is": "Sb between the sites. Nearest to the guest are 6 O at 1.86 to 2.04 Å."}, "J": {"r2SCAN_energy_eV": 2.16, "is": "Sb between the sites. Nearest to the guest are 6 O at 1.88 to 2.11 Å."}, "K": {"r2SCAN_energy_eV": 2.24, "is": "Sb between the sites. Nearest to the guest are 6 O at 1.87 to 2.08 Å."}, "L": {"r2SCAN_energy_eV": 2.26, "is": "Sb between the sites. Nearest to the guest are 6 O at 1.87 to 2.09 Å."}}, "hops": [{"hop": 1, "between": ["A", "K"], "largest_moves": "O by 1.2 Å and Sb by 1.0 Å", "r2SCAN_energies_along_it_eV": [0.0, 0.13, 0.66, 1.36, 1.97, 2.33, 2.46, 2.24]}, {"hop": 2, "between": ["K", "I"], "largest_moves": "O by 0.9 Å", "r2SCAN_energies_along_it_eV": [2.24, 2.35, 2.28, 2.14, 2.09]}, {"hop": 3, "between": ["I", "F"], "largest_moves": "Sb by 1.6 Å and Zr by 1.2 Å", "r2SCAN_energies_along_it_eV": [2.09, 2.25, 2.32, 1.95, 1.69, 1.57, 1.24, 0.82, 0.68]}, {"hop": 4, "between": ["F", "D"], "largest_moves": "Zr by 2.9 Å", "r2SCAN_energies_along_it_eV": [0.68, 0.82, 1.07, 1.45, 2.43, 2.74, 2.53, 1.82, 1.29, 0.63, 0.39], "is_the_highest": true}, {"hop": 5, "between": ["H", "D"], "largest_moves": "Sb by 1.1 Å and Zr by 1.0 Å", "r2SCAN_energies_along_it_eV": [0.99, 1.26, 1.43, 1.64, 1.66, 1.68, 1.32, 0.5, 0.39]}, {"hop": 6, "between": ["C", "H"], "largest_moves": "Sb by 1.4 Å and Zr by 1.2 Å", "r2SCAN_energies_along_it_eV": [0.18, 0.59, 1.46, 1.78, 1.5, 1.15, 0.99]}, {"hop": 7, "between": ["C", "J"], "largest_moves": "O by 1.2 Å, O by 1.0 Å and Sb by 1.0 Å", "r2SCAN_energies_along_it_eV": [0.18, 0.35, 0.9, 1.35, 1.74, 2.21, 2.33, 2.27, 2.16]}, {"hop": 8, "between": ["J", "L"], "largest_moves": "O by 1.1 Å", "r2SCAN_energies_along_it_eV": [2.16, 2.33, 2.52, 2.32, 2.26]}, {"hop": 9, "between": ["L", "E"], "largest_moves": "Sb by 1.6 Å and Hf by 1.3 Å", "r2SCAN_energies_along_it_eV": [2.26, 2.52, 2.31, 1.94, 1.64, 1.12, 0.64, 0.5]}, {"hop": 10, "between": ["E", "B"], "largest_moves": "Hf by 2.9 Å", "r2SCAN_energies_along_it_eV": [0.5, 0.6, 0.98, 1.45, 2.32, 2.5, 2.43, 1.88, 1.32, 0.49, 0.07]}, {"hop": 11, "between": ["B", "G"], "largest_moves": "Sb by 1.1 Å and Hf by 1.0 Å", "r2SCAN_energies_along_it_eV": [0.07, 0.17, 0.9, 1.42, 1.44, 1.41, 1.42, 1.31, 1.29, 1.08, 0.89]}, {"hop": 12, "between": ["A", "G"], "largest_moves": "Sb by 1.4 Å and Hf by 1.2 Å", "r2SCAN_energies_along_it_eV": [0.0, 0.22, 1.11, 1.59, 1.42, 1.11, 0.89]}], "a_sequence_of_hops_that_repeats": [1, 2, 3, 4, 5, 6, 7, 8, 9, 10, 11, 12], "at_the_highest_saddle": "Nearest to the guest are 6 O at 1.91 to 2.08 Å."}, "r2SCAN_as_relaxed_by_sites_in_the_supercell_eV": {"96": 3.03, "240": 2.74, "96, for the larger cell's form and saddle": 2.71}, "structures": {"about": "The cells are the host's r²SCAN ones. The atoms are those within 4.5 Å of the guest, in Å from it, as r²SCAN relaxed them. The saddle needn't lie beside the lowest form.", "space_group": "Pc (7)", "conventional_cell_ang": [[5.079, 0.0, 0.0], [0.0, 5.051, 0.0], [-0.016, 0.0, 5.266]], "supercell_ang": [[10.173, -10.103, -5.266], [-10.173, -10.103, 5.266], [-5.046, -10.103, -10.531]], "lowest_form": ["Sb 0.00 0.00 0.00", "O -0.93 1.01 -1.35", "O 0.89 -1.20 1.22", "O -1.45 -1.28 0.24", "O 0.90 -1.11 -1.35", "O -0.80 1.21 1.33", "O 1.40 1.39 0.02", "Hf -0.02 -0.11 2.85", "Hf -0.18 2.87 -0.58", "Hf -0.05 -2.89 -0.54", "Zr 2.88 0.12 -0.83", "O -1.48 -1.35 -2.26", "Zr -2.94 -0.21 -0.93", "O 1.75 0.88 -2.55", "Hf -0.12 -0.13 -3.24", "O 1.74 0.92 2.83", "O -3.42 1.51 0.06", "O 3.57 -1.23 0.55", "O -1.41 -1.55 3.25", "O -0.90 -3.57 1.20", "O 1.70 -3.52 0.16", "Zr 2.38 2.60 1.89", "Zr 2.44 -2.57 1.96", "O 1.09 3.87 0.76", "Zr -2.70 -2.55 1.81", "O -1.45 3.86 0.63", "Zr -2.78 2.50 1.88", "O 1.21 -1.45 3.74", "O 1.15 3.59 -1.86", "O -3.97 -1.16 0.75", "O 3.93 1.35 0.98", "O -1.06 0.98 4.08", "O -0.90 1.53 -3.98", "O -1.42 3.56 -2.09", "O 3.59 -1.40 -2.10", "O -3.50 0.84 -2.62", "O -3.46 0.81 2.71"], "highest_saddle": ["Sb 0.00 0.00 0.00", "O 0.87 1.48 -0.85", "O 1.71 -0.86 -0.09", "O -1.06 -0.82 -1.38", "O -1.74 0.98 0.23", "O -0.75 -1.60 1.10", "O 0.50 0.91 1.80", "Zr -1.45 -0.14 2.26", "Hf 2.40 0.03 -2.00", "O 1.28 -1.52 -2.63", "Hf 2.14 2.53 0.83", "Hf -3.01 0.16 -1.64", "Zr -0.46 -2.67 -2.13", "O 1.48 -1.64 2.70", "Zr -0.32 2.71 -2.18", "Hf 2.13 -2.64 0.98", "O -1.70 1.26 -2.86", "O 0.82 -3.50 -0.64", "O 0.92 1.20 -3.39", "O 3.35 1.52 -0.53", "O -3.74 -0.90 0.05", "O -2.04 1.65 2.83", "O -1.75 -3.51 -0.51", "O -1.17 3.52 1.49", "O 3.19 1.14 2.15", "Hf -3.03 -2.60 0.83", "Hf -3.02 2.61 1.08", "O -0.83 -0.85 3.97", "Hf 2.05 0.07 3.61", "O -3.15 -1.23 2.60", "O -1.20 -1.57 -3.85", "Zr -0.30 -2.78 3.32", "O 4.10 -0.79 -1.21", "O 1.31 4.15 -0.04", "Zr -0.31 2.81 3.35", "O -1.27 4.12 -1.12", "O 3.94 -1.57 1.44", "O -4.17 1.57 -0.57"]}, "notes_on_the_results": {"doubts": ["The r²SCAN search in the smaller supercell gave a path whose top lies 0.3 eV above this path's highest saddle in that same cell. The larger one's search is lighter, so a still lower path is likelier than usual.", "In r²SCAN the search met a form with two or more host atoms on other elements' sites, 2.4 eV under the path's top. It doesn't follow such forms, and a path through them could be lower."]}, "warnings_in_any_run_including_those_set_aside": {"cutoff_below_recommended": "The cutoff of 420 eV is below the recommended 500 eV.", "changed_orbitals": "An atom's p, d or f electrons moved to other orbitals or atoms between two SCF runs.", "neb_end_point": "The first end point has a residual force of 1.15 eV/Å, so the barrier from this end point is underestimated.", "lost_moment": "An atom or the cell lost its initial magnetic moment."}, "run_times": ["a first look at one charge, with several r²SCAN relaxations side by side, in our DFT code (97 atoms): 389 s on 16 vCPUs (AMD EPYC).", "a stretch of the search, which is many r²SCAN relaxations and elastic bands, in our DFT code, 12 runs (97 to 241 atoms): 1,366 to 12,676 s each on 16 vCPUs (AMD EPYC, Intel Xeon).", "r²SCAN single point, in our DFT code, 2 runs (97 atoms): 34 to 35 s each on 16 vCPUs (AMD EPYC).", "r²SCAN single point, at the higher cutoff and on the finer mesh, in our DFT code, 6 runs (241 atoms): 88 to 109 s each on 16 vCPUs (AMD EPYC).", "relaxations in r²SCAN and then in HSE06, in our DFT code, 3 runs (97 atoms): 133 to 138 s each on 16 vCPUs (AMD EPYC).", "elastic bands in r²SCAN and then in HSE06, with their ends' relaxations, in our DFT code, 3 runs (97 atoms): 561 to 1,192 s each on 16 vCPUs (AMD EPYC).", "HSE06 single point, in our DFT code (97 atoms): 82 s on 16 vCPUs (AMD EPYC).", "r²SCAN single points that test a closed shell against spin-polarised states, in our DFT code, 3 runs (97 to 241 atoms): 75 to 210 s each on 16 vCPUs (AMD EPYC)."]}